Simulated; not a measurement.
{"formula": "Sb2AsSe2", "space_group": "C2/m", "property": "lattice thermal conductivity", "of": {"temperature_K": 300}, "method": {"name": "the phonons' Boltzmann equation with three-phonon, four-phonon and isotope scattering, and wave-like tunnelling between branches, on forces from r²SCAN+rVV10", "program": "The DFT code, phono3py 4.13 and FourPhonon 1.3, with our own scripts for the force constants", "known_error": "In our test of r²SCAN+rVV10 near 300 K on 14 crystals of layers or chains, and none of molecules, it was typically a factor of 1.4 from the measured value, and mostly too high."}, "notes": ["The crystal is taken as perfectly ordered, and any mixing of its elements on one kind of site, as in a solid solution, would usually lower the conductivity, and greatly if their masses differ widely.", "The conductivity is a mean over directions, for the perfect lattice as it is at 0 K, whether or not that survives to this temperature.", "The force constants were fitted to the forces in 142 randomly displaced supercells, without the long-range forces of Born charges, for which the crystal's gap in r²SCAN+rVV10 is too narrow.", "Across weak bonds the value is the least sure: in three layered crystals, other random supercells moved it by 11 to 24%, and the ratio of the best direction to the worst by up to 37%.", "The strongest bonds set the cubic forces' share, which says little of a loosely held atom.", "The carriers' medians are weighted by the heat that each mode carries, and that of the free path needn't be the product of the other two. These medians follow whichever modes still carry the heat, so more scattering can raise them.", "The carriers' speed along a direction is only its part that way, and the figures that name no direction are of the mean.", "Branches are counted from the lowest at each wavevector.", "The phonons' mesh has 850 wavevectors, and a listed mode's share of the heat is that of all its equivalent wavevectors together. The modes nearest Γ also stand for the longer waves that the mesh misses, so their shares, and those of the lowest frequencies, depend on the mesh.", "Tunnelling between branches is in the conductivity, and is left out of the shares of the heat and of the medians.", "The grains' walls are taken to scatter every phonon. The values by axis within one grain have the bulk crystal's tunnelling.", "An element's sites are numbered in the order in which the structure lists them.", "Wavevectors q are in the reciprocal axes of the conventional cell.", "The values leave out spin–orbit coupling."], "caution": "The crystal's structure or ground state is in some doubt; see the notes after the results.", "structure": {"cell": {"a": 11.144, "b": 4.035, "c": 12.978, "beta": 114.29}, "sites": [["Sb", "4i", 0.0875, 0, 0.3982], ["Sb", "4i", 0.288, 0, 0.837], ["As", "4i", 0.1145, 0, 0.0117], ["Se", "4i", 0.328, 0, 0.4207], ["Se", "4i", 0.4805, 0, 0.77]], "relaxed_in": "r²SCAN+rVV10", "starting_structure": "a calculated one, made by putting other elements into a structure from the Materials Project or the Crystallography Open Database and relaxing it with the learned potential PET-OMat"}, "values": {"conductivity_W_per_m_K": 1.8, "conductivity_by_axis_W_per_m_K": {"a": 0.79, "b": 3.6, "c": 1.0}, "principal_conductivities_W_per_m_K": [0.76, 1.2, 3.6], "isotopically_pure_conductivity_W_per_m_K": 1.9, "conductivity_in_100_nm_grains_W_per_m_K": 1.4, "conductivity_by_axis_within_one_100_nm_grain_W_per_m_K": {"a": 0.53, "b": 2.8, "c": 0.65}, "frequency_below_which_heat_is_carried_in_100_nm_grains_cm-1": {"50%": 40, "90%": 93}, "percent_of_heat_by_the_lowest_three_branches_in_100_nm_grains": 53, "lattice_thermal_diffusivity_mm2_per_s": 1.2, "isochoric_heat_capacity_MJ_per_m3_K": 1.5, "heat_carriers": {"median_free_path_nm": 23, "median_speed_km_per_s": 1.7, "median_lifetime_ps": 14, "percent_of_heat_capacity_that_carries_half_the_heat": 1.4}, "heat_carriers_along_the_best_direction": {"median_speed_km_per_s": 1.5, "median_lifetime_ps": 9.9, "percent_of_heat_capacity_that_carries_half_the_heat": 1.8}, "heat_carriers_along_the_worst_direction": {"median_speed_km_per_s": 1.1, "median_lifetime_ps": 23, "percent_of_heat_capacity_that_carries_half_the_heat": 0.21}, "frequency_below_which_heat_is_carried_cm-1": {"50%": 32, "90%": 82}, "percent_of_heat_by_frequency_cm-1": {"0 to 20": 28, "20 to 40": 33, "40 to 60": 21, "60 to 80": 7, "80 to 100": 5, "100 to 120": 1, "over 120": 5}, "percent_of_heat_by_branch": {"1": 25, "2": 19, "3": 19, "4": 7, "5": 7, "6": 5, "7 to 30": 17}, "modes_that_carry_the_most_heat": [{"branch": 3, "at": "q = (0, 0, 1/5)", "equivalent_wavevectors": 2, "frequency_cm-1": 16, "speed_km_per_s": 2.7, "lifetime_ps": 91, "percent_of_heat": 2.6}, {"branch": 3, "at": "q = (0, 1/17, 0)", "equivalent_wavevectors": 2, "frequency_cm-1": 18, "speed_km_per_s": 3.7, "lifetime_ps": 56, "percent_of_heat": 2.5}, {"branch": 1, "at": "q = (1/5, 0, 0)", "equivalent_wavevectors": 2, "frequency_cm-1": 10, "speed_km_per_s": 2.1, "lifetime_ps": 90, "percent_of_heat": 1.7}, {"branch": 3, "at": "q = (1/5, 1/17, −1/5)", "equivalent_wavevectors": 4, "frequency_cm-1": 25, "speed_km_per_s": 3.1, "lifetime_ps": 25, "percent_of_heat": 1.6}, {"branch": 3, "at": "q = (1/5, 1/17, 0)", "equivalent_wavevectors": 4, "frequency_cm-1": 26, "speed_km_per_s": 3.1, "lifetime_ps": 24, "percent_of_heat": 1.6}, {"branch": 3, "at": "q = (1/5, 0, 0)", "equivalent_wavevectors": 2, "frequency_cm-1": 19, "speed_km_per_s": 2.8, "lifetime_ps": 45, "percent_of_heat": 1.5}, {"branch": 1, "at": "q = (0, 1/17, 0)", "equivalent_wavevectors": 2, "frequency_cm-1": 8, "speed_km_per_s": 1.7, "lifetime_ps": 160, "percent_of_heat": 1.5}, {"branch": 1, "at": "q = (1/5, 0, −1/5)", "equivalent_wavevectors": 2, "frequency_cm-1": 9, "speed_km_per_s": 2.0, "lifetime_ps": 78, "percent_of_heat": 1.4}], "heat_capacity_weighted_anharmonic_linewidth_percent_of_frequency": 3.2, "cubic_forces_at_classical_thermal_displacements_percent_of_harmonic": 18, "four_phonon_percent_of_heat_carrying_phonons_scattering": 13, "tunnelling_percent_of_conductivity": 6}, "ground_state": {"method": "r²SCAN+rVV10", "program": "dft", "energy_above_hull_meV_per_atom": 0, "magnetic_order": "none"}, "notes_on_the_results": {"notes": ["The direction of the lowest principal value lies 14° from a.", "The conductivity would be 17% higher without four-phonon scattering, and 2% lower in the relaxation-time approximation.", "Our own correction for the longest sound waves, which phono3py's mesh samples poorly, gives 11% of the conductivity.", "Tunnelling isn't calculated again for the mean values without four-phonon scattering, with one isotope of each element and in grains, but is held at 0.11 W/(m K).", "By the fitted force constants, the lowest optical mode at Γ is 37 cm⁻¹, moving the atoms mostly along b, with 80% of its kinetic energy on Sb (52% on Sb1 and 29% on Sb2) and 18% on As; and the lowest mode of the waves that double the cell, at q = (0, 0, 1/2), is 18 cm⁻¹, moving the atoms mostly along a, with 59% of its kinetic energy on Sb (37% on Sb1 and 22% on Sb2) and 40% on Se (25% on Se1 and 15% on Se2). Under 40 cm⁻¹ the fit can be off by tens of cm⁻¹, and can hide a weak instability.", "A separate calculation of its harmonic spectrum, by frozen waves, found no imaginary mode at its own wavevectors.", "The remaining notes are on the crystal's structure and ground state.", "In r²SCAN+rVV10, a gap as narrow as this crystal's is often half the real one, or less."]}, "run_times": {"this_property": ["Drawing of randomly displaced supercells: 2 s on 4 vCPUs (AMD EPYC).", "r²SCAN+rVV10 single point, 146 runs: from 13 s (30 atoms, 18 k-points) to 90 s (40 atoms, 24 k-points) on 16 vCPUs, summing to 78 min.", "phono3py and FourPhonon, phonon Boltzmann transport with three-phonon scattering and randomly sampled four-phonon processes, after a fit of force constants to given forces (10 atoms, 850 three-phonon q-points): 6.1 min on 16 vCPUs (Intel Xeon).", "Together these used 22 vCPU-hours."]}}